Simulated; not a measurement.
{"formula": "C6H12N2O4", "space_group": "P2_1", "property": "spin–orbit splittings at the band edges", "method": {"name": "r²SCAN with spin–orbit coupling", "program": "dft", "known_error": "In our tests on 11 semiconductors with no atom heavier than tellurium, r²SCAN's split-off energies were typically 5% under the measured ones (in Carrier and Wei, arXiv:cond-mat/0403409), while its gaps are usually too narrow, and its spin splittings have had only one test against measurement (Sakano et al., arXiv:1205.3005)."}, "notes": ["The bands, and so the gap, were made self-consistent with spin–orbit coupling, with no atom moved.", "Coordinates of k are in the reciprocal axes of the conventional cell.", "The remaining notes are on the crystal's structure and ground state.", "In a crystal of molecules, the gap in r²SCAN+rVV10 was typically 35 to 45% narrower than by G₀W₀ in our tests."], "structure": {"cell": {"a": 4.778, "b": 14.662, "c": 5.911, "beta": 109.58}, "sites": [["C", "2a", 0.0273, 0, 0.2297], ["C", "2a", 0.2604, 0.467, 0.9559], ["C", "2a", 0.3069, 0.2882, 0.5539], ["C", "2a", 0.3383, 0.2516, 0.3206], ["C", "2a", 0.3944, 0.5417, 0.1436], ["C", "2a", 0.4257, 0.3272, 0.1809], ["H", "2a", 0.014, 0.5562, 0.6651], ["H", "2a", 0.0052, 0.3756, 0.0886], ["H", "2a", 0.1327, 0.9457, 0.3553], ["H", "2a", 0.1826, 0.0233, 0.1419], ["H", "2a", 0.1244, 0.223, 0.2111], ["H", "2a", 0.1845, 0.3523, 0.5146], ["H", "2a", 0.2248, 0.7046, 0.5362], ["H", "2a", 0.2895, 0.1808, 0.7521], ["H", "2a", 0.4227, 0.4518, 0.8675], ["H", "2a", 0.4333, 0.6492, 0.7878], ["H", "2a", 0.4691, 0.6257, 0.5188], ["H", "2a", 0.4713, 0.8015, 0.3157], ["O", "2a", 0.1486, 0.2265, 0.6487], ["O", "2a", 0.3161, 0.8338, 0.819], ["O", "2a", 0.4049, 0.5299, 0.3543], ["O", "2a", 0.4832, 0.613, 0.0646], ["N", "2a", 0.2064, 0.3842, 0.0672], ["N", "2a", 0.4354, 0.6789, 0.627]], "relaxed_in": "r²SCAN+rVV10", "starting_structure": "a measured one from the Crystallography Open Database"}, "values": {"r²SCAN_gap_without_the_coupling_eV": 5.06, "r²SCAN_gap_with_the_coupling_eV": 5.06, "valence_top_at": "near k = (0.39, 0, 0.06)", "conduction_bottom_at": "zone-boundary point k = (0, 0, 0.5)", "valence_spin_splitting_meV": 3, "valence_spin_splitting_coefficient_α_eV_Å": "under 0.05", "conduction_spin_splitting_meV": 0, "conduction_spin_splitting_coefficient_α_eV_Å": "under 0.05"}, "ground_state": {"method": "r²SCAN+rVV10", "program": "dft", "energy_above_hull_meV_per_atom": 123, "magnetic_order": "none"}, "notes_on_the_results": {"notes": ["Without the coupling, neither edge is a threefold level that lies clear of the other bands, so no split-off energy is given.", "Spins at the valence edge: the band's two branches lie 2.7 meV apart. The edge lies 0.146 Å⁻¹ from the zone-boundary point k = (0.5, 0, 0), where time reversal makes them meet, and under 1 meV higher than the band there. Near that point they have no splitting that is linear in k, or one with a coefficient under 0.05 eV Å. The fit gives about 0.010, which is too small to be resolved here.", "Spins at the conduction edge: the band's two branches lie within 1 meV of each other. Near the zone-boundary point k = (0, 0, 0.5) they have no splitting that is linear in k, or one with a coefficient under 0.05 eV Å."]}, "run_times": {"this_property": ["r²SCAN single point (48 atoms, 24 k-points): 37 s on 4 vCPUs (Intel Xeon).", "r²SCAN single point (48 atoms, 112 k-points): 38 s on 16 vCPUs (Intel Xeon).", "r²SCAN single point with band energies, 3 runs (48 atoms, 24 k-points): from 13 s (bands at 32 k-points) to 31 s (bands at 79 k-points) on 16 vCPUs (Intel Xeon), summing to 57 s.", "r²SCAN+SOC single point with band energies (48 atoms, 24 k-points, with a search for the band edges over many further k-points): 2.5 min on 16 vCPUs (Intel Xeon).", "Together these used 69 vCPU-minutes."]}}